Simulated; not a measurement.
{"formula": "SrYAgF6", "space_group": "P-31c", "property": "Bader charges", "method": {"name": "r²SCAN, with Bader's analysis of the density", "program": "our DFT code", "known_error": "In our tests on over 100 crystals, our DFT code's and VASP's mean charges of an element differed by 0.01 e in the median, and by about 0.3 e at most, in perchlorates, where our DFT code's match a calculation with all the electrons."}, "notes": ["A Bader charge is not an oxidation state: in a salt it's usually smaller, and in an alloy it also counts how the atoms share the space.", "Our own script averages the atoms' charges, and gives any maximum of the density on a bond between two like atoms of a non-metal or metalloid to those atoms.", "The remaining notes are on the crystal's structure and ground state.", "r²SCAN puts Cu's and Ag's filled d levels too high, so such a compound's gap is typically 1 to 2 eV too narrow, and can close."], "values": {"mean_charges_e": {"Ag": 0.77, "Sr": 1.75, "Y": 2.38, "F": -0.82}, "mean_basin_volumes_Å3": {"Ag": 20.8, "Sr": 17.8, "Y": 12.3, "F": 17.7}}, "structure": {"cell": {"a": 5.956, "c": 10.329}, "sites": [["Ag", "2c", "1/3", "2/3", 0.25], ["Sr", "2b", 0, 0, 0], ["Y", "2d", "2/3", "1/3", 0.25], ["F", "12i", 0.0369, 0.3537, 0.6333]], "relaxed_in": "r²SCAN", "starting_structure": "a calculated one from the Alexandria database"}, "ground_state": {"method": "r²SCAN", "program": "our DFT code", "energy_above_hull_meV_per_atom": 129, "magnetic_order": "none"}, "run_times": {"this_property": ["Our DFT code, r²SCAN single point with Bader charges (18 atoms, 150 k-points): 20 s on 4 vCPUs (AMD EPYC)."]}}